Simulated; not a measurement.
{"property": "core-level binding energies and their shifts (XPS)", "surface": "bare cubic TaN(100), distorted", "species": "Hf(NEtMe)4 (tetrakis(ethylmethylamido)hafnium), adsorbed whole. Its Hf is bonded to 1 N of the surface; 3 of its N are each bonded to 1 Ta of the surface.", "structure_from": "r²SCAN+rVV10 in our DFT code relaxed it, after a search with a learned potential. It's the lowest structure found in which the adsorbate stays whole, and its reactions, which may lead lower, weren't searched for. In that functional it lies at -3.95 eV from the clean slab and the free adsorbate.", "series": ["Core levels after adsorption of compounds of Hf on bare cubic TaN(100), distorted, changing the ligands", "Core levels after adsorption of Hf(NEtMe)4 on the bare (100) faces of cubic nitrides and carbides, changing the compound"], "slab": "The slab was cut from the bulk crystal, with 3 atomic layers. The lowest is held at the bulk's places. The best arrangements from annealing with the learned potential PET-MAD-S were at most 0.01 eV lower in DFT. Here its cell has 48 Ta, 52 N, Hf, 12 C and 32 H in all, on 1.54 nm², which makes 0.65 of the added species per nm². Real cubic TaN has vacancies. This perfect, thin slab distorts, which lifts one top N in four and lowers the energy by about 0.17 eV for each top Ta. That pattern is this cell's, not a measured one, and an adsorbate can change it. The clean face is metastable, as a rearranged form of a slab of 64 atoms lies about 0.9 eV lower in r²SCAN+rVV10.", "definition": "A binding energy is the energy that takes one electron out of that atom's core shell, with the other electrons relaxed and the nuclei held, as in the main line of an X-ray photoelectron spectrum (XPS). It counts from the Fermi level. For a shift from a gas, the clean face's work function is added. A shift is this line less the other, so that a positive one is a higher binding energy. Its initial-state part is the change in the depth of the shell's Kohn–Sham level without a hole, and its final-state part is the rest, which is negative where the hole is better screened. Satellites, multiplets and vibrations are left out.", "method": "Plane-wave PAW DFT in VASP 6.6.1, in r²SCAN, RPBE and PBEsol, all on that one structure, with a cutoff of 450 eV, real-space projectors, Gaussian smearing of 0.15 eV, a Γ-centred 3×3 mesh, and the Coulomb kernel cut off across the vacuum. The PAW files are Ta_pv, N_GW, Hf_sv_GW, C and H. Each energy is the difference of two self-consistent total energies, with and without the hole (ΔSCF). The hole is spherical and has no spin, and the rest of the core is frozen. The runs have no spin. The electron goes to the Fermi level. Our own classical correction, for a charge and its mirror image with the calculated dipole, takes out the repulsion of the hole's periodic images. Charges are Bader's, from critic2, and count the hole's own. They're only a rough guide to a shift, since a hole makes its atom's basin swell, and the border between two atoms of one element moves easily. So a species' gain of Bader electrons overstates what the hole draws from the slab, most of all where its atom is bonded to the surface. A bond here is a distance within about 0.4 Å of the sum of two covalent radii.", "scale": "The calculation gives only differences, so each functional is made to match one measured line of each element, which no shift depends on: Hf 4f7/2 at 14.2 eV from the Fermi level in hafnium (as given by the X-Ray Data Booklet); N 1s at 405.52 eV in NH3 gas (as given by Jana and Herbert, 2023); C 1s at 290.84 eV in CH4 gas (as given by Wang and Chong, 2025); Ta 4f7/2 at 21.6 eV from the Fermi level in tantalum (as given by the X-Ray Data Booklet).", "known_errors": "Our lab check was on faces of metals, clean and with atoms or small molecules. r²SCAN missed 19 measured shifts of the substrate's own top atoms by 0.07 eV on average, or 20% of their mean size (RPBE by 0.06 eV and PBEsol by 0.06 eV), and by 0.1 at most, and had the right sign in 15 of the 15 of 0.2 eV or more. It missed 34 binding energies by 0.20 eV on average, or 0.05% (RPBE by 0.26 eV and PBEsol by 0.27 eV), and by 0.7 at most. In a change of those from one species or surface to another it missed by 0.29 eV, or 23% of the changes' mean size. That met our own marks. It had no case like this one, with such a species on this sort of substrate, so these values' errors may be larger. A transition metal's own line in a compound is less sure: r²SCAN missed 6 measured shifts of Ti, Cr, Fe and Co between gases by 0.45 eV on average, or 18% (HSE06 by 0.30 eV). The scale of Hf and Ta is set in a metallic crystal, and carries over to other materials less well. On such scales r²SCAN's binding energies of gases were off from measurements by -0.1 to +0.1 eV for Sn, -1.2 to -0.3 eV for Ti, -1.1 to -0.3 eV for Cr, +0.3 to +0.4 eV for Fe and +0.2 to +0.9 eV for Co (at most 0.3%), and no other element was tested. A distance between such a line and another element's has that error too, and shifts between like compounds should be surer. On the molecules by which we chose the PAW files, r²SCAN's shifts differed on average from those of all-electron PySCF, whose whole core relaxes, by 0.04 eV for Hf (2%; 3 molecules; 0.25 eV in the final-state part alone), 0.04 eV for N (1%; 8 molecules; 0.02 eV in the final-state part alone), 0.05 eV for C (1%; 10 molecules; 0.03 eV in the final-state part alone) and 0.19 eV for Ta (6%; 3 molecules; 0.07 eV in the final-state part alone). In tests on Al, Cu or Ru, a line moved by 0.02 eV on average and 0.07 at most with the holes twice as far apart, at the same coverage (6 holes, in PBEsol); by 0.01 eV on average and 0.02 at most with a finer k-mesh (6 holes, in PBEsol); by 0.04 eV on average and 0.14 at most with a cutoff of 600 eV and exact projectors (6 holes, in r²SCAN). At the top of a tall species the holes' distance moved one by 0.11 eV. No thicker slab of a metal was tested. No shift of a surface species from a free molecule was checked against measurements, and such a one also has the error of the face's vacuum level. The lines are for this coverage, and include the field of the species in the other cells. In three PBEsol tests outside metals, a quarter of the coverage moved a line by 0.14 to 0.37 eV, or 14 to 27% of the species' change to the vacuum level. A line also depends on its structure: bonds 0.02 Å shorter moved one molecule's Hf 4f by 0.22 eV.", "substrate": {"about": "Its own lines are of a hole in a supercell of 128 atoms of the bulk crystal, at the slab's calculated lattice. The scales' crystals have lattices of their own, so even a pure metal's line can differ a little from the one that sets its scale.", "doubt": "Ta's levels in the clean slab's middle lie 0.8 eV higher than the bulk's, from the Fermi level in r²SCAN. So the slab is probably too thin, or too distorted, and its lines and shifts may be off by as much.", "binding_energy_eV": {"Ta 4f7/2": {"r²SCAN": 24.02, "RPBE": 23.92, "PBEsol": 23.89}, "N 1s": {"r²SCAN": 398.42, "RPBE": 398.45, "PBEsol": 398.64}}, "clean_face's_work_function_eV": {"r²SCAN": 3.28, "RPBE": 3.18, "PBEsol": 3.49}, "work_function_with_the_species_in_r²SCAN_eV": 2.28}, "lines": [{"line": "Hf 4f7/2", "atom": "Hf1", "which_is": "Hf in Hf(NEtMe)4, bonded to 4 N, and to N of the surface", "atoms_like_it_with_itself": 1, "bond_lengths_ang": {"N": [2.08, 2.13, 2.26, 2.28], "surface N": [2.08]}, "height_over_the_clean_face's_outermost_heavy_atom_ang": 2.1, "binding_energy_eV": {"r²SCAN": 15.89, "RPBE": 15.74, "PBEsol": 15.6}, "shifts": [{"from": "free Hf(NEtMe)4's Hf bonded to 4 N", "eV": {"r²SCAN": -0.96, "RPBE": -1.02, "PBEsol": -0.77}, "initial-state_part_in_r²SCAN_eV": 1.65, "final-state_part_in_r²SCAN_eV": -2.61}], "in_r²SCAN": {"bader_charge_without_and_with_the_hole_e": [2.3, 2.05], "species'_gain_of_bader_electrons_with_the_hole": 1.07, "correction_for_the_hole's_images_already_included_eV": 0.0}}, {"line": "N 1s", "atom": "N2", "which_is": "N in Hf(NEtMe)4, bonded to 2 C and Hf, and to Ta of the surface", "atoms_like_it_with_itself": 2, "bond_lengths_ang": {"C": [1.47, 1.49], "Hf": [2.28], "surface Ta": [2.32]}, "height_over_the_clean_face's_outermost_heavy_atom_ang": 1.8, "doubt": "With a hole in every cell the work function is under 2 eV, so the species probably draws too many electrons. In one such test, putting the holes twice as far apart cut those by 30%, and the line by 0.11 eV.", "binding_energy_eV": {"r²SCAN": 399.21, "RPBE": 399.16, "PBEsol": 399.23}, "shifts": [{"from": "the substrate's own line", "eV": {"r²SCAN": 0.79, "RPBE": 0.71, "PBEsol": 0.6}, "initial-state_part_in_r²SCAN_eV": -0.41, "final-state_part_in_r²SCAN_eV": 1.2}, {"from": "free Hf(NEtMe)4's N bonded to 2 C and Hf", "eV": {"r²SCAN": -0.27, "RPBE": -0.36, "PBEsol": -0.22}, "initial-state_part_in_r²SCAN_eV": 1.58, "final-state_part_in_r²SCAN_eV": -1.85}], "in_r²SCAN": {"bader_charge_without_and_with_the_hole_e": [-1.28, -1.2], "species'_gain_of_bader_electrons_with_the_hole": 0.56, "range_of_the_like_atoms'_initial-state_shifts_from_this_one_eV": [0.0, 0.08], "correction_for_the_hole's_images_already_included_eV": -0.02}}, {"line": "N 1s", "atom": "N3", "which_is": "N in Hf(NEtMe)4, bonded to 2 C and Hf, and to Ta of the surface", "atoms_like_it_with_itself": 1, "bond_lengths_ang": {"C": [1.47, 1.48], "Hf": [2.13], "surface Ta": [2.37]}, "height_over_the_clean_face's_outermost_heavy_atom_ang": 1.7, "doubt": "With a hole in every cell the work function is under 2 eV, so the species probably draws too many electrons. In one such test, putting the holes twice as far apart cut those by 30%, and the line by 0.11 eV.", "binding_energy_eV": {"r²SCAN": 399.8, "RPBE": 399.73, "PBEsol": 399.81}, "shifts": [{"from": "the substrate's own line", "eV": {"r²SCAN": 1.37, "RPBE": 1.28, "PBEsol": 1.18}, "initial-state_part_in_r²SCAN_eV": 0.21, "final-state_part_in_r²SCAN_eV": 1.16}, {"from": "free Hf(NEtMe)4's N bonded to 2 C and Hf", "eV": {"r²SCAN": 0.3, "RPBE": 0.2, "PBEsol": 0.34}, "initial-state_part_in_r²SCAN_eV": 2.19, "final-state_part_in_r²SCAN_eV": -1.89}], "in_r²SCAN": {"bader_charge_without_and_with_the_hole_e": [-1.29, -1.2], "species'_gain_of_bader_electrons_with_the_hole": 0.6, "correction_for_the_hole's_images_already_included_eV": -0.01}}, {"line": "C 1s", "atom": "C4", "which_is": "C in Hf(NEtMe)4, bonded to 3 H and N", "atoms_like_it_with_itself": 4, "bond_lengths_ang": {"H": [1.09, 1.1, 1.1], "N": [1.47]}, "height_over_the_clean_face's_outermost_heavy_atom_ang": 2.3, "doubt": "With a hole in every cell the work function is under 2 eV, so the species probably draws too many electrons. In one such test, putting the holes twice as far apart cut those by 30%, and the line by 0.11 eV.", "binding_energy_eV": {"r²SCAN": 286.29, "RPBE": 286.16, "PBEsol": 286.05}, "shifts": [{"from": "free Hf(NEtMe)4's C bonded to 3 H and N (the mean of 4 such atoms, at 290.79 eV in r²SCAN, which lie from 290.73 to 290.92)", "eV": {"r²SCAN": -1.22, "RPBE": -1.36, "PBEsol": -1.22}, "initial-state_part_in_r²SCAN_eV": 1.0, "final-state_part_in_r²SCAN_eV": -2.22}], "in_r²SCAN": {"bader_charge_without_and_with_the_hole_e": [0.29, -0.82], "species'_gain_of_bader_electrons_with_the_hole": 0.59, "range_of_the_like_atoms'_initial-state_shifts_from_this_one_eV": [-0.05, 0.31], "correction_for_the_hole's_images_already_included_eV": -0.01}}, {"line": "N 1s", "atom": "N5", "which_is": "N in Hf(NEtMe)4, bonded to 2 C and Hf", "atoms_like_it_with_itself": 1, "bond_lengths_ang": {"C": [1.45, 1.45], "Hf": [2.08]}, "height_over_the_clean_face's_outermost_heavy_atom_ang": 4.2, "doubt": "With a hole in every cell the work function is under 2 eV, so the species probably draws too many electrons. In one such test, putting the holes twice as far apart cut those by 30%, and the line by 0.11 eV. The hole draws much of an electron from the slab, although it lies over 4 Å above the surface. That state may be weak in a spectrum, whose main line would then lie higher.", "binding_energy_eV": {"r²SCAN": 399.09, "RPBE": 399.04, "PBEsol": 399.1}, "shifts": [{"from": "the substrate's own line", "eV": {"r²SCAN": 0.67, "RPBE": 0.6, "PBEsol": 0.46}, "initial-state_part_in_r²SCAN_eV": -0.97, "final-state_part_in_r²SCAN_eV": 1.64}, {"from": "free Hf(NEtMe)4's N bonded to 2 C and Hf", "eV": {"r²SCAN": -0.34, "RPBE": -0.43, "PBEsol": -0.31}, "initial-state_part_in_r²SCAN_eV": 1.07, "final-state_part_in_r²SCAN_eV": -1.41}], "in_r²SCAN": {"bader_charge_without_and_with_the_hole_e": [-1.31, -1.19], "species'_gain_of_bader_electrons_with_the_hole": 0.65, "correction_for_the_hole's_images_already_included_eV": -0.12}}, {"line": "C 1s", "atom": "C6", "which_is": "C in Hf(NEtMe)4, bonded to 2 H, N and C", "atoms_like_it_with_itself": 4, "bond_lengths_ang": {"H": [1.1, 1.1], "N": [1.49], "C": [1.52]}, "height_over_the_clean_face's_outermost_heavy_atom_ang": 2.6, "doubt": "With a hole in every cell the work function is under 2 eV, so the species probably draws too many electrons. In one such test, putting the holes twice as far apart cut those by 30%, and the line by 0.11 eV.", "binding_energy_eV": {"r²SCAN": 286.62, "RPBE": 286.52, "PBEsol": 286.43}, "shifts": [{"from": "free Hf(NEtMe)4's C bonded to 2 H, N and C", "eV": {"r²SCAN": -0.92, "RPBE": -1.04, "PBEsol": -0.91}, "initial-state_part_in_r²SCAN_eV": 1.03, "final-state_part_in_r²SCAN_eV": -1.95}], "in_r²SCAN": {"bader_charge_without_and_with_the_hole_e": [0.36, -0.76], "species'_gain_of_bader_electrons_with_the_hole": 0.54, "range_of_the_like_atoms'_initial-state_shifts_from_this_one_eV": [0.0, 0.41], "correction_for_the_hole's_images_already_included_eV": -0.02}}, {"line": "C 1s", "atom": "C7", "which_is": "C in Hf(NEtMe)4, bonded to 3 H and C", "atoms_like_it_with_itself": 4, "bond_lengths_ang": {"H": [1.09, 1.09, 1.09], "C": [1.53]}, "height_over_the_clean_face's_outermost_heavy_atom_ang": 5.6, "doubt": "With a hole in every cell the work function is under 2 eV, so the species probably draws too many electrons. In one such test, putting the holes twice as far apart cut those by 30%, and the line by 0.11 eV. The hole draws much of an electron from the slab, although it lies over 4 Å above the surface. That state may be weak in a spectrum, whose main line would then lie higher.", "binding_energy_eV": {"r²SCAN": 286.55, "RPBE": 286.34, "PBEsol": 286.38}, "shifts": [{"from": "free Hf(NEtMe)4's C bonded to 3 H and C", "eV": {"r²SCAN": -0.27, "RPBE": -0.54, "PBEsol": -0.24}, "initial-state_part_in_r²SCAN_eV": 1.04, "final-state_part_in_r²SCAN_eV": -1.31}], "in_r²SCAN": {"bader_charge_without_and_with_the_hole_e": [0.03, -1.19], "species'_gain_of_bader_electrons_with_the_hole": 0.83, "range_of_the_like_atoms'_initial-state_shifts_from_this_one_eV": [-0.09, 0.29], "correction_for_the_hole's_images_already_included_eV": -0.01}}, {"line": "Ta 4f7/2", "atom": "Ta8", "which_is": "surface Ta bonded to 5 N, and to N of the species", "atoms_like_it_with_itself": 3, "bond_lengths_ang": {"N": [2.18, 2.23, 2.27, 2.29, 2.3], "species N": [2.37]}, "height_over_the_clean_face's_outermost_heavy_atom_ang": -0.5, "binding_energy_eV": {"r²SCAN": 23.97, "RPBE": 23.82, "PBEsol": 23.78}, "shifts": [{"from": "the substrate's own line", "eV": {"r²SCAN": -0.05, "RPBE": -0.1, "PBEsol": -0.11}, "initial-state_part_in_r²SCAN_eV": -0.14, "final-state_part_in_r²SCAN_eV": 0.09}], "in_r²SCAN": {"bader_charge_without_and_with_the_hole_e": [1.85, 1.34], "range_of_the_like_atoms'_initial-state_shifts_from_this_one_eV": [-0.21, 0.04], "correction_for_the_hole's_images_already_included_eV": 0.0}}, {"line": "N 1s", "atom": "N9", "which_is": "surface N bonded to 4 Ta, and to Hf of the species", "atoms_like_it_with_itself": 1, "bond_lengths_ang": {"Ta": [2.1, 2.18, 2.19, 2.4], "species Hf": [2.08]}, "height_over_the_clean_face's_outermost_heavy_atom_ang": 0.2, "binding_energy_eV": {"r²SCAN": 397.83, "RPBE": 397.86, "PBEsol": 398.03}, "shifts": [{"from": "the substrate's own line", "eV": {"r²SCAN": -0.59, "RPBE": -0.59, "PBEsol": -0.61}, "initial-state_part_in_r²SCAN_eV": -0.72, "final-state_part_in_r²SCAN_eV": 0.13}], "in_r²SCAN": {"bader_charge_without_and_with_the_hole_e": [-1.67, -1.41], "correction_for_the_hole's_images_already_included_eV": 0.0}}], "agreement_of_the_functionals": {"shifts_whose_sign_they_agree_on": 11, "shifts_whose_sign_they_disagree_on": 0, "other_shifts_within_0.1_eV_of_zero_in_one_or_more": 1, "their_mean_span": "0.16 eV, or 24% of the shifts' mean size"}, "clean_face's_top_atoms'_binding_energies_in_r²SCAN_eV": ["N bonded to 5 Ta, 0.0 Å deep: 397.65", "Ta bonded to 5 N, 0.7 Å deep: 23.85", "N bonded to 5 Ta, 0.6 Å deep: 397.33"], "structure": {"about": "In Å, with z along the outward normal. The atoms with lines are numbered, and the rest of the species and the slab's nearest atoms follow.", "cell_ang": [[12.409, 0.0, 0.0], [0.0, 12.409, 0.0], [0.0, 0.0, 22.0]], "atoms": ["Hf1 0.00 0.00 0.00", "N2 2.09 -0.85 -0.32", "N3 -1.40 -1.55 -0.40", "C4 2.95 0.26 0.12", "N5 0.32 0.07 2.06", "C6 2.42 -2.10 0.42", "C7 1.77 1.51 3.51", "Ta8 -1.01 1.85 -2.67", "N9 0.53 0.51 -1.94", "C -0.89 4.42 0.27", "C -0.29 3.02 0.34", "N -1.10 1.95 -0.30", "C -2.47 2.07 0.20", "H -1.49 4.54 -0.64", "H -1.59 4.62 1.08", "H -0.11 5.19 0.29", "H -0.13 2.77 1.40", "H 0.70 3.03 -0.14", "H -3.07 1.21 -0.12", "H -2.51 2.13 1.29", "H -2.97 2.96 -0.19", "C 3.89 -2.32 0.74", "H 4.28 -1.61 1.47", "H 4.51 -2.26 -0.16", "H 4.02 -3.32 1.15", "H 2.08 -2.94 -0.19", "H 1.85 -2.14 1.36", "H 2.99 0.35 1.20", "H 2.57 1.22 -0.27", "H 3.98 0.18 -0.26", "C 1.35 0.10 3.09", "C -0.99 0.26 2.65", "H 0.91 2.08 3.88", "H 2.19 2.05 2.66", "H 2.51 1.47 4.30", "H 2.23 -0.45 2.74", "H 0.99 -0.45 3.97", "H -1.78 0.19 1.90", "H -1.12 1.23 3.14", "H -1.21 -0.52 3.40", "C -1.08 -3.17 1.55", "C -0.93 -2.88 0.06", "C -2.82 -1.43 -0.03", "H -2.12 -3.19 1.87", "H -0.54 -2.43 2.14", "H -0.65 -4.15 1.75", "H -1.52 -3.65 -0.50", "H 0.10 -3.00 -0.24", "H -3.36 -2.34 -0.30", "H -3.28 -0.59 -0.56", "H -2.97 -1.26 1.04", "Ta 1.91 1.82 -2.85", "Ta 1.90 -1.07 -2.62", "N 0.51 3.48 -2.54", "N -2.72 0.36 -2.70", "N -1.14 1.71 -4.96", "N -2.64 3.47 -2.71", "Ta -0.97 5.11 -2.83", "N 0.53 9.62 -2.55", "Ta -1.01 -1.16 -2.70", "Ta -0.96 8.01 -2.84", "N 3.57 0.37 -2.75", "N -2.64 -2.77 -2.76", "Ta -4.34 -1.27 -2.85", "N -8.84 -2.74 -2.71", "Ta 0.51 0.33 -4.76", "N 0.47 6.57 -2.10", "Ta -7.17 -1.31 -2.82", "N -5.73 -2.75 -2.11", "Ta 0.28 3.43 -4.83", "Ta 1.90 7.97 -2.82", "Ta -2.43 3.45 -4.88", "Ta -4.35 2.00 -2.84", "N -2.69 6.57 -2.69", "Ta -2.84 0.37 -4.87"]}, "run_times": ["the ground state of a slab in VASP, in PBEsol and then RPBE and then r²SCAN (145 atoms): 2,871 s on 16 vCPUs (AMD EPYC).", "a core hole of a slab in VASP, in PBEsol and then RPBE and then r²SCAN, 9 runs (145 atoms): 2,701 to 5,730 s each on 16 vCPUs (AMD EPYC, Intel Xeon)."]}